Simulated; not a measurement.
{"material": "perovskite CaTiO₃ with 2 Y for Ti and 1 O vacancy in 8 formula units, in the lowest arrangement found, stress-free", "wanted": "its permittivity, soft modes and gap, as a capacitor's dielectric", "series": ["perovskite ATiO₃ with 2 Y for Ti and 1 O vacancy in 8 formula units, in the lowest arrangement found, stress-free: A changes", "perovskite CaTiO₃ with 2 M for Ti and 1 O vacancy in 8 formula units, in the lowest arrangement found, stress-free: M changes"], "method": "Plane-wave PAW DFT in VASP 6.6.1 (a patched build, r10), at 0 K and without spin, in a neutral periodic cell, Ca₈Ti₆Y₂O₂₃. It has a cutoff of 600 eV, mostly the GW potentials, a correction for Pulay stress, and 8 k-points, moved a quarter of a step off Γ. The learned potential PET-MAD relaxed all 11 distinct arrangements of the added and missing atoms. It then searched for distortions from 188 shaken starts, and PBEsol relaxed its lowest 7 minima and went on from the lowest. The arrangements had two searches, of which the second and longer favoured symmetric ones, and replaced the first only if PBEsol put it 3 meV per formula unit lower. Each functional relaxed the atoms and the lattice itself, and went on downhill wherever a vibration at Γ was unstable, alone or with a strain, whose stiffness was taken from the learned potential. So only distortions with this cell's period were tried. PBEsol then relaxed the cell again from forms in which some or all of its oppositely polarised chains of octahedra were made parallel. None ended in another form of this phase that was clearly lower. Force constants are by central differences: along all 114 directions in PBEsol, and along the soft and polar ones (20 in r²SCAN+rVV10 and 26 in the LDA) in the others, with PBEsol's between the rest. Optical permittivities and Born charges are by perturbation theory, which VASP doesn't have for meta-GGAs. So each permittivity that is labelled r²SCAN+rVV10 has that functional's structure and forces, but PBEsol's optical part and Born charges on that structure. For fields of 1 MV/cm, the atoms are relaxed at fixed strain under the field's forces on their zero-field Born charges, with the symmetry that the field leaves. Gaps are on a finer mesh through Γ. A hybrid's is for the r²SCAN+rVV10 structure, as PBEsol's gap there plus the hybrid's change from it on a coarse mesh. The dielectric-dependent hybrid is PBE0 with its share of exact exchange set to 1 over PBEsol's mean optical permittivity there.", "definitions": "Permittivities are relative and at fixed strain, for one domain with classical ions at 0 K, and have no part from moving walls, hopping defects or carriers. a, b and c are the conventional axes of the ideal perovskite structure, as this cell deforms them. Where it shears them, values along a, b and c are along the three perpendicular directions that lie nearest to them. A mean is a third of the trace. A numerical range is for every force constant being 0.1 eV/Å² stiffer or softer, and a permittivity is given as over a value where a direction that carries a dipole is too flat to resolve. The permittivity between two fields is the change in electric displacement over the change in field, each applied to the relaxed cell. An axis's soft mode is the lowest transverse vibration that gives at least a tenth of the ions' permittivity along it, or else the one that gives most. Where several give about a tenth, a slight change in the forces can change which that is. A negative frequency is an imaginary one. A polar distortion is one that allows a polarisation which the ions on their ideal sites wouldn't, and may be only a dopant's off-centring. Shifts are from the nearest ideal sites, less the anions' mean shift. Their polarisation has no part from the electrons, and includes that of the atoms that move around a dopant or vacancy, which isn't ferroelectricity. Space groups hold within 0.012 Å, and coordinations are Hoppe's effective ones. A cell's framework is the bonds of the cations on Ti's sites, up to 1.3 times each one's mean length. The cell counts as its phase while it keeps most of the ideal framework's bonds, gains few others, and keeps roughly its shape, so it may be tilted, distorted, or rebuilt around a dopant.", "known_errors": ["Against measurements, where the first method is judged by marks that were set beforehand. In these checks alone, a cell with any polar distortion counts as having a 1/ε of 0, since none of the measured crystals is ferroelectric.", "1/ε of titanates and KTaO₃ at room temperature, in r²SCAN+rVV10, PBEsol and the LDA: 5 values are off by a mean 46%, 61% and 32%, or with signs −43%, −61% and −12% (mark 20%). That misses. Scored again afterwards, with each polar cell's own permittivity: 5 values are off by a mean 36%, 42% and 32%, or with signs −33%, −41% and −12%.", "1/ε of rutile, titanates and BaZrO₃ under 50 K, in r²SCAN+rVV10, PBEsol and the LDA: 6 values are off by a mean 32%, 49% and 31%, or with signs −27%, −49% and −2.7% (mark 20%). That misses.", "1/ε between undoped oxides or their axes, in r²SCAN+rVV10, PBEsol and the LDA: 20 changes are off by 23%, 24% and 26% of their mean size (mark 50%); the sign is right in 20, 20 and 20 of 20 (mark 80%). That passes. Scored again afterwards, with each polar cell's own permittivity: 20 changes are off by 24%, 26% and 26% of their mean size; the sign is right in 20, 19 and 20 of 20.", "1/ε with doping or alloying, in rutile, perovskites and MgO, where Al in rutile has only a sign, in r²SCAN+rVV10, PBEsol and the LDA: 7 changes are off by 132%, 122% and 136% of their mean size (mark 50%); the sign is right in 8, 5 and 7 of 10 (mark 80%). That misses. Scored again afterwards, with each polar cell's own permittivity: 7 changes are off by 62%, 72% and 63% of their mean size; the sign is right in 8, 6 and 7 of 10.", "Whether a crystal, alloy or strained film is ferroelectric when cold, in r²SCAN+rVV10, PBEsol and the LDA: it's right in 17, 15 and 17 of 19 (mark 80%). That passes.", "SrTiO₃'s permittivity between ±1 MV/cm at room temperature, from a fit that is probably extrapolated, and which of two directions in rutile a field lowers more, in r²SCAN+rVV10, PBEsol and the LDA: 1 value is off by 39%, 54% and 17%, or with signs 39%, 54% and 17% (mark 30%); the sign is right in 1, 1 and 1 of 1 (mark 100%). That misses.", "Undoped oxides' soft modes at room temperature, in r²SCAN+rVV10, PBEsol and the LDA: 11 values are off by a mean 17%, 27% and 15%, or with signs −14%, −27% and −9% (mark 15%). That misses.", "Undoped oxides' lattice constants at room temperature, in r²SCAN+rVV10, PBEsol and the LDA: 12 values are off by a mean 0.2%, 0.3% and 1.2%, or with signs −0.2%, −0.3% and −1.2% (mark 0.5%). That passes.", "Undoped oxides' optical permittivity, which for the first method is PBEsol's on its structure, in r²SCAN+rVV10, PBEsol and the LDA: 7 values are off by a mean 15%, 16% and 15%, or with signs 15%, 16% and 15% (mark 10%). That misses.", "Undoped oxides' gaps, mostly optical ones, in HSE06, the dielectric-dependent hybrid, r²SCAN+rVV10, PBEsol and the LDA: 18 values are off by a mean 8%, 6%, 29%, 42% and 40%, or with signs −2.6%, 3.0%, −29%, −42% and −40% (mark 10%); 11 changes are off by 38%, 20%, 38%, 48% and 43% of their mean size (mark 50%); the sign is right in 10, 11, 10, 9 and 10 of 11 (mark 80%). That passes.", "Undoped CaTiO₃'s permittivity in r²SCAN+rVV10 is about 290 to 590 along its axes, against a measured 170 at room temperature (quoted by Železný and others).", "A ferroelectric cell's permittivity is that of one frozen domain. So a dopant or strain that makes it more polar can lower it here, and yet raise it at room temperature, by bringing the Curie point nearer. No such permittivity has a check against measurements.", "A finer k-mesh moved a soft mode's force constant by up to 0.1 eV/Å² in rutile, anatase and SrTiO₃, which is about 3% of a permittivity of 100, and 30% of one of 1,000. Equivalent axes can differ by as much. Four cases were repeated whole on finer meshes, which moved their gaps by under 1%.", "In the first 63 repeats in Quantum ESPRESSO, with other potentials, PBEsol's 1/ε differed by a median 3%. Soft crystals differed more: KTaO₃'s permittivity was about 330 here and 2,500 there, and BaO's 109 and 75.", "A doped cell is one arrangement, and not an average over them. So the arrangement, and the cell's shape, can decide the sign of a change, and of a trend with the share.", "The learned potential slightly favours polar forms. Of the first 135 cells that were searched again from another seed, two ended lower, by 1 and 4 meV per formula unit. "], "doubts": ["Some of these results are doubtful; see the notes after them."], "static_permittivity_along_a_b_c": {"r²SCAN+rVV10": [29.4, 21.9, 44.8], "PBEsol": [30.9, 23.8, 45.3], "LDA": [37.6, 22.4, 45.6]}, "mean_static_permittivity": {"r²SCAN+rVV10": 32.0, "PBEsol": 33.3, "LDA": 35.2}, "optical_permittivity_along_a_b_c": {"PBEsol on the r²SCAN+rVV10 structure": [4.92, 4.75, 5.01], "PBEsol": [4.92, 4.75, 5.01], "LDA": [5.07, 4.84, 5.11]}, "along c (the most polarisable axis in PBEsol)": {"static_permittivity's_numerical_range": {"r²SCAN+rVV10": [43.1, 46.9], "PBEsol": [43.6, 47.3], "LDA": [43.9, 47.7]}, "permittivity_between_fields_of_±1_MV_per_cm": {"r²SCAN+rVV10": 49.7, "PBEsol": 54.3, "LDA": 48.4}, "polarisation_gained_in_each_field_uC_per_cm2": {"r²SCAN+rVV10": [4.24, 4.39], "PBEsol": [4.08, 5.37], "LDA": [3.95, 4.45]}, "energy_stored_in_each_field_J_per_cm3": {"r²SCAN+rVV10": [2.22, 2.33], "PBEsol": [2.09, 3.13], "LDA": [1.98, 2.32]}}, "soft_mode_along_a_b_c_per_cm": {"r²SCAN+rVV10": [108, 83, 132], "PBEsol": [106, 78, 128], "LDA": [277, 78, 118]}, "its_share_of_the_ions'_permittivity": {"r²SCAN+rVV10": [0.06, 0.06, 0.15], "PBEsol": [0.08, 0.07, 0.07], "LDA": [0.08, 0.08, 0.07]}, "the_cell's_lowest_and_highest_optical_vibration_per_cm": {"PBEsol": [71, 784]}, "gap_eV": {"r²SCAN+rVV10": 3.58, "PBEsol": 3.17, "LDA": 3.11, "HSE06": 4.82, "dielectric-dependent hybrid": 5.13}, "dielectric-dependent_hybrid's_share_of_exact_exchange": 0.204, "space_group": {"r²SCAN+rVV10": "P1, with a polar distortion", "PBEsol": "P1, with a polar distortion", "LDA": "P1, with a polar distortion"}, "a_b_c_A": {"r²SCAN+rVV10": [3.878, 4.009, 3.861], "PBEsol": [3.87, 4.004, 3.855], "LDA": [3.814, 3.966, 3.816]}, "angles_deg": {"r²SCAN+rVV10": [90.2, 90.5, 90.0], "PBEsol": [90.1, 90.5, 90.0], "LDA": [90.1, 90.5, 90.1]}, "volume_per_formula_unit_A3": {"r²SCAN+rVV10": 60.02, "PBEsol": 59.73, "LDA": 57.72}, "mean_polar_shift_of_Ti_along_a_b_c_A": {"r²SCAN+rVV10": [-0.092, -0.094, 0.025], "PBEsol": [-0.093, -0.096, 0.02], "LDA": [-0.07, -0.096, 0.02]}, "polarisation_of_the_ions'_shifts_by_formal_charges_uC_per_cm2": {"r²SCAN+rVV10": 20.7, "PBEsol": 21.1, "LDA": 20.2}, "mean_angle_at_the_anions_that_join_octahedra_deg": {"r²SCAN+rVV10": 147.4, "PBEsol": 147.3, "LDA": 146.9}, "what_explains_them_in_r²SCAN+rVV10": {"by_element": {"Ca": {"mean_bond_A": 2.44, "shortest_bond_A": 2.232, "coordination": 6.6, "largest_shift_A": 0.47, "mean_PBEsol_born_charge_along_a_b_c_e": [2.45, 2.51, 2.45]}, "Y": {"mean_bond_A": 2.211, "shortest_bond_A": 2.138, "coordination": 5.8, "largest_shift_A": 0.25, "mean_PBEsol_born_charge_along_a_b_c_e": [4.39, 4.63, 4.31]}, "Ti": {"mean_bond_A": 1.91, "shortest_bond_A": 1.823, "coordination": 4.9, "largest_shift_A": 0.31, "mean_PBEsol_born_charge_along_a_b_c_e": [5.37, 4.73, 5.62]}, "O": {"largest_shift_A": 0.94, "mean_PBEsol_born_charge_along_a_b_c_e": [-2.63, -2.51, -2.69]}}, "framework's_bonds": {"ideal": 46, "lost": 0, "new": 0}, "cations_on_the_sites_beside_each_anion_vacancy": ["Ti Ti"], "valence_edge": {"over_the_mean_potential_at_the_oxygen_cores_eV": 121.8, "elements'_shares": {"O": 0.94}}, "conduction_edge": {"over_the_mean_potential_at_the_oxygen_cores_eV": 125.38, "elements'_shares": {"Ti": 0.85, "O": 0.1}}}, "changes": {"from": "perovskite CaTiO₃, stress-free", "1000 over the mean static permittivity": {"r²SCAN+rVV10": 29.2, "PBEsol": 29.8, "LDA": 23.2, "methods_agree_on_the_sign": "yes", "note": "In PBEsol this change is only an estimate, since a direction in the cell that it's compared with is too flat to resolve. With a force constant of 0.02 eV/Å² there, 1000 over that cell's permittivity is 0.2, but it could be from 0 to 0.9."}, "the permittivity between fields of ±1 MV/cm along the most polarisable axis": {"r²SCAN+rVV10": -141.3, "PBEsol": -153.7, "LDA": -100.6, "methods_agree_on_the_sign": "yes"}, "the gap, in eV": {"r²SCAN+rVV10": 0.74, "PBEsol": 0.74, "LDA": 0.69, "HSE06": 0.85, "dielectric-dependent hybrid": 1.27, "methods_agree_on_the_sign": "yes"}}, "r²SCAN+rVV10_structure": {"cell_A": [[7.755, -0.003, -0.032], [-0.004, 8.018, -0.011], [-0.032, -0.01, 7.723]], "fractional_positions": {"Ca": "0.9920 0.9550 0.9937; 0.0192 0.0348 0.5231; 0.9627 0.4892 0.9928; 0.0325 0.5264 0.4951; 0.4527 0.9774 0.9929; 0.4751 0.0110 0.5268; 0.4804 0.4915 0.9787; 0.5161 0.4480 0.5011", "Y": "0.2444 0.2676 0.2388; 0.7409 0.7306 0.7352", "Ti": "0.2284 0.2509 0.7561; 0.2399 0.7551 0.2451; 0.2533 0.7357 0.7410; 0.7613 0.2164 0.2550; 0.7414 0.2266 0.7648; 0.7367 0.7736 0.2575", "O": "0.2203 0.3461 0.9753; 0.9625 0.3393 0.2794; 0.2148 0.0013 0.1969; 0.2846 0.2225 0.5133; 0.0010 0.2970 0.6974; 0.1984 0.0253 0.7969; 0.2949 0.7291 0.0034; 0.0074 0.7114 0.2150; 0.3017 0.5388 0.3092; 0.2059 0.8074 0.5070; 0.0158 0.6996 0.7901; 0.3064 0.5180 0.6983; 0.8134 0.2087 0.0001; 0.5383 0.2878 0.2010; 0.8299 0.9909 0.2705; 0.7050 0.2208 0.4943; 0.5031 0.1982 0.7943; 0.8099 0.9960 0.7283; 0.7117 0.6985 0.0335; 0.5141 0.8447 0.2802; 0.7504 0.6448 0.4564; 0.4808 0.8223 0.7387; 0.7029 0.4618 0.7727"}}, "notes_on_the_results": {"doubts": ["In r²SCAN+rVV10, PBEsol and the LDA the cell is polar, so its permittivity may be a frozen ferroelectric's, and far from that at room temperature."]}, "run_times": ["a search with the learned potential PET-MAD (39 atoms): 158 s on 16 vCPUs (Intel Xeon).", "a search with the learned potential PET-MAD (39 atoms): 417 s on 32 vCPUs (Intel Xeon).", "PBEsol relaxation in VASP, 12 runs (39 atoms): 325 to 1,235 s each on 32 vCPUs (AMD EPYC, Intel Xeon).", "PBEsol forces on displaced atoms in VASP, 13 runs (39 atoms): 1,008 to 2,126 s each on 32 vCPUs (AMD EPYC, Intel Xeon).", "r²SCAN+rVV10 relaxation in VASP (39 atoms): 718 s on 32 vCPUs (Intel Xeon).", "PBEsol permittivity and Born charges by perturbation theory in VASP, 2 runs (39 atoms): 2,286 to 2,396 s each on 32 vCPUs (Intel Xeon).", "r²SCAN+rVV10 forces on displaced atoms in VASP, 8 runs (39 atoms): 759 to 1,306 s each on 32 vCPUs (AMD EPYC, Intel Xeon).", "r²SCAN+rVV10 relaxation under constant forces in VASP, 4 runs (39 atoms): 867 to 1,565 s each on 32 vCPUs (AMD EPYC).", "PBEsol relaxation under constant forces in VASP, 2 runs (39 atoms): 465 to 660 s each on 32 vCPUs (AMD EPYC).", "LDA relaxation in VASP (39 atoms): 530 s on 32 vCPUs (AMD EPYC).", "LDA forces on displaced atoms in VASP, 6 runs (39 atoms): 348 to 1,962 s each on 32 vCPUs (AMD EPYC, Intel Xeon).", "LDA permittivity and Born charges by perturbation theory in VASP (39 atoms): 1,585 s on 32 vCPUs (AMD EPYC).", "LDA relaxation under constant forces in VASP, 2 runs (39 atoms): 264 to 415 s each on 32 vCPUs (AMD EPYC, Intel Xeon).", "r²SCAN+rVV10 levels on a fine mesh in VASP (39 atoms): 705 s on 32 vCPUs (AMD EPYC).", "PBEsol levels on a fine mesh in VASP, 2 runs (39 atoms): 391 to 410 s each on 32 vCPUs (Intel Xeon).", "LDA levels on a fine mesh in VASP (39 atoms): 553 s on 32 vCPUs (AMD EPYC).", "HSE06 single point in VASP (39 atoms): 856 s on 32 vCPUs (AMD EPYC).", "dielectric-dependent hybrid single point in VASP (39 atoms): 748 s on 32 vCPUs (Intel Xeon)."]}